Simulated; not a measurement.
{"formula": "Lu(OH)2Cl", "space_group": "P2_1/m", "property": "Seebeck coefficient against doping and temperature", "of": {"carriers": "electrons"}, "method": {"name": "Boltzmann equation at a constant relaxation time, on r²SCAN's bands with spin–orbit coupling and without rVV10", "program": "The DFT code and BoltzTraP2 26.3.1", "known_error": "In our only tests with gaps over 1 eV in r²SCAN, on three oxides and TiCoSb, whose gaps reach 2.2 eV, it fell short of all 14 measured coefficients, typically by a third."}, "notes": ["BoltzTraP2 interpolated the bands from 177 k-points that symmetry leaves distinct, and misses further points near the edges by about 1 meV.", "Each mass is that of one parabolic band with as many electrons and the same conductivity or Seebeck coefficient.", "The values without an axis are for grains of all orientations side by side. In so low a symmetry the axes are the conductivity's principal ones, which are found anew at each doping and temperature.", "While one sign of carrier conducts, the coefficient depends on how the relaxation time changes with energy, and not on its length. The second set of values has scattering in proportion to the density of states, which in doped crystals missed measurements by more, nearly always falling short, and sometimes had the wrong sign.", "The highest power factor is sought among the dopings of 10¹⁷ to 10²¹ per cm³ that give the coefficient the carriers' own sign, and leave the Fermi level within 0.5 eV of the gap.", "Doping only moves the Fermi level in the static crystal's bands, which is crude at 10²¹ per cm³. Phonon drag and polarons are left out, and whether the crystal can be so doped or so heated isn't calculated.", "The remaining notes are on the crystal's structure and ground state.", "The gap in r²SCAN+rVV10 is typically 20 to 30% too narrow, by our tests."], "values": {"net_doping_per_cm3": [1e+18, 1e+19, 1e+20, 1e+21], "seebeck_coefficient_microvolt_per_K": {"300 K": [-500, -305, -130, -42], "600 K": [-597, -400, -211, -76], "900 K": [-656, -458, -265, -105]}, "seebeck_coefficient_with_scattering_by_density_of_states_microvolt_per_K": {"300 K": [-445, -252, -88, -13], "600 K": [-536, -339, -153, -32], "900 K": [-590, -392, -200, -51]}, "seebeck_coefficient_by_axis_microvolt_per_K": {"best conducting": {"300 K": [-500, -304, -130, -44], "600 K": [-598, -400, -213, -80], "900 K": [-660, -462, -270, -112]}, "second": {"300 K": [-503, -307, -133, -45], "600 K": [-601, -404, -216, -78], "900 K": [-660, -462, -269, -102]}, "third": {"300 K": [-496, -300, -125, -26], "600 K": [-584, -387, -197, -56], "900 K": [-637, -439, -246, -87]}}, "conductivity_over_relaxation_time_1e18_per_ohm_m_s": {"300 K": [0.027, 0.27, 2.6, 20], "600 K": [0.025, 0.25, 2.4, 20], "900 K": [0.023, 0.23, 2.2, 19]}, "conductivity_over_relaxation_time_by_axis_1e18_per_ohm_m_s": {"best conducting": {"300 K": [0.036, 0.36, 3.4, 28], "600 K": [0.033, 0.33, 3.2, 27], "900 K": [0.03, 0.3, 3.0, 26]}, "second": {"300 K": [0.031, 0.3, 3.0, 25], "600 K": [0.029, 0.29, 2.8, 24], "900 K": [0.027, 0.27, 2.6, 23]}, "third": {"300 K": [0.015, 0.15, 1.4, 8.2], "600 K": [0.013, 0.13, 1.2, 7.7], "900 K": [0.011, 0.11, 1.0, 7.2]}}, "fermi_level_above_the_conduction_band_bottom_eV": {"300 K": [-0.08, -0.02, 0.06, 0.28], "600 K": [-0.23, -0.11, 0.03, 0.27], "900 K": [-0.4, -0.22, -0.03, 0.25]}, "conductivity_mass_in_electron_masses": {"300 K": [1.0, 1.0, 1.1, 1.4], "600 K": [1.1, 1.1, 1.2, 1.4], "900 K": [1.2, 1.2, 1.3, 1.5]}, "seebeck_mass_in_electron_masses": {"300 K": [1.1, 1.1, 1.1, 1.4], "600 K": [1.1, 1.1, 1.1, 1.3], "900 K": [1.2, 1.2, 1.2, 1.3]}, "highest_power_factor_over_relaxation_time_1e10_W_per_m_K2_s": {"300 K": 4.4, "600 K": 13, "900 K": 22}, "doping_at_that_power_factor_per_cm3": {"300 K": 1e+20, "600 K": 4e+20, "900 K": 5e+20}, "seebeck_coefficient_at_that_power_factor_microvolt_per_K": {"300 K": -130, "600 K": -122, "900 K": -142}, "gap_of_these_bands_eV": 5.34}, "structure": {"cell": {"a": 6.13, "b": 3.493, "c": 6.518, "beta": 104.91}, "sites": [["Lu", "2e", 0.2203, 0.25, 0.3927], ["O", "2e", 0.0437, 0.25, 0.6603], ["O", "2e", 0.6053, 0.25, 0.4069], ["H", "2e", 0.133, 0.25, 0.8064], ["H", "2e", 0.6269, 0.25, 0.2648], ["Cl", "2e", 0.7267, 0.25, 0.9238]], "relaxed_in": "r²SCAN+rVV10", "starting_structure": "a measured one from the Crystallography Open Database"}, "ground_state": {"method": "r²SCAN+rVV10", "program": "dft", "energy_above_hull_meV_per_atom": 0, "magnetic_order": "none"}, "notes_on_the_results": {"notes": ["The bands have a gap of 5.34 eV, against a gap of 5.36 eV without spin–orbit coupling.", "Within 0.3 eV of their bottom, the conduction bands have minima at Γ (one valley)."]}, "run_times": {"this_property": ["r²SCAN single point, 2 runs (12 atoms): 6 s (72 k-points) and 14 s (294 k-points) on 4 vCPUs (AMD EPYC).", "r²SCAN single point with band energies (12 atoms, 72 k-points, bands at 137 k-points): 8 s on 16 vCPUs (AMD EPYC).", "r²SCAN single point with band energies (12 atoms, 72 k-points, bands at 5 k-points): 5 s on 4 vCPUs (AMD EPYC).", "r²SCAN+SOC single point with band energies, 2 runs (12 atoms, 72 k-points): 18 s (bands at 117 k-points) and 24 s (bands at 88 k-points) on 16 vCPUs (Intel Xeon).", "BoltzTraP2, band interpolation and Boltzmann transport (12 atoms, 11 bands, 177 irreducible k-points): 4 s on 4 vCPUs (AMD EPYC).", "BoltzTraP2, band interpolation and search for valleys (12 atoms, 11 bands, 177 irreducible k-points): 2 s on 4 vCPUs (AMD EPYC).", "Together these used 15 vCPU-minutes."]}}